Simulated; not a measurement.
{"formula": "Ba5In4Te4S7", "space_group": "Imm2", "property": "relaxed structure and ground state", "method": {"name": "rVV10", "program": "VASP 6.6.1", "in_general": "The crystal is relaxed with density functional theory in VASP, a plane-wave PAW code, using rVV10, a nonlocal van der Waals functional, with spin. DFT starts from a learned potential's guess (PET-MAD or PET-OMat) where that lies near the starting structure, and from the starting structure too where the guess goes far. A few collinear magnetic orders are tried wherever a moment survives, and the relaxation keeps the starting symmetry unless such an order lowers it. All this is at 0 K, for perfectly ordered crystals, without zero-point energy, spin–orbit coupling or a Hubbard U. VASP gives the energies, forces and stresses, and our own optimiser moves the atoms and the cell, with the stress corrected for the finite cutoff.", "caveats": ["Spin–orbit coupling, which is left out, may narrow this gap. In our tests on 257 tellurides, pooled over methods from PBE and r²SCAN to hybrids and G₀W₀, it took 0.2 eV off the gap in the median, and up to 0.6."]}, "structure": {"cell": {"a": 4.431, "b": 39.498, "c": 7.433}, "sites": [["Ba", "2a", 0, 0, 0], ["Ba", "4d", 0, 0.1132, 0.148], ["Ba", "4d", 0, 0.1841, 0.6475], ["In", "4d", 0, 0.3017, 0.6261], ["In", "4d", 0, 0.4459, 0.007], ["Te", "4d", 0, 0.0898, 0.6528], ["Te", "4d", 0, 0.2416, 0.0493], ["S", "2b", 0, 0.5, 0.1855], ["S", "4d", 0, 0.342, 0.8807], ["S", "4d", 0, 0.348, 0.3946], ["S", "4d", 0, 0.4476, 0.6695]], "relaxed_in": "rVV10", "starting_structure": "a measured one from the Crystallography Open Database", "before_relaxation": {"space_group": "Imm2", "cell": {"a": 4.376, "b": 39.11, "c": 7.345}, "sites": [["Ba", "2a", 0, 0, 0], ["Ba", "4d", 0, 0.1141, 0.1521], ["Ba", "4d", 0, 0.1851, 0.652], ["In", "4d", 0, 0.3017, 0.6329], ["In", "4d", 0, 0.4457, 0.0138], ["Te", "4d", 0, 0.0891, 0.6554], ["Te", "4d", 0, 0.2405, 0.0737], ["S", "2b", 0, 0.5, 0.1836], ["S", "4d", 0, 0.3414, 0.8857], ["S", "4d", 0, 0.3464, 0.3995], ["S", "4d", 0, 0.4477, 0.6741]]}}, "values": {"volume_Å3_per_atom": 32.52, "density_g_per_cm3": 4.8, "formation_energy_eV_per_atom": -1.358, "band_gap_eV": 1.04, "least_direct_gap_eV": 1.04, "magnetic_order": "none"}, "measured": ["Measured at an unlisted temperature: a = 4.376 Å, b = 39.110 Å and c = 7.345 Å (Tan et al., Dalton Transactions, 2015; COD 7034476). The relaxed volume is 3.5% larger. In the measured cell, the relaxed fractional coordinates put every atom within 0.14 Å of its measured place."], "notes_on_the_results": {"notes": ["Relaxed Ba₅In₄Te₄S₇: space group Imm2, 20 atoms in the primitive cell, 32.52 Å³ per atom, 4.80 g/cm³", "Neighbours: Ba1 has 6 S (2 at 3.22 and 4 at 3.28 Å) and 2 Te at 4.39 Å. Ba2 has 6 S (2 at 3.27, 2 at 3.29 and 2 at 3.32 Å) and 2 Te at 3.80 and 3.86 Å. Ba3 has 4 S (2 at 3.14 and 2 at 3.15 Å) and 4 Te (1 at 3.72 and 3 at 3.75 Å). In1 has 2 S at 2.47 and 2.51 Å (93° apart) and 2 Te at 2.86 Å [InS₂Te₂, with angles of 93, 102, 107 and 123°]. In2 has 2 S at 2.51 Å (120° apart) and 2 Te at 2.84 Å [InS₂Te₂ tetrahedron, angles 102 to 120°]. Te1 has 2 In at 2.84 Å (102° apart) and 4 Ba (3 at 3.72 to 3.86 and 1 at 4.39 Å). Te2 has 2 In at 2.86 Å (102° apart) and 3 Ba at 3.75 Å. S1 has 2 In at 2.51 Å (116° apart) and 2 Ba at 3.22 Å. S2, S3 and S4 have 1 In at 2.47 to 2.51 Å and 4 Ba at 3.14 to 3.32 Å.", "Formation energy: −1.358 eV per atom, from bcc Ba (space group Im-3m), fcc In (space group Fm-3m, not its usual form), trigonal Te (space group P3_121) and orthorhombic S₈ (space group Fddd).", "Magnetism: no moments survive from a start with parallel spins.", "Band gap (rVV10): 1.04 eV, direct, at Γ. The valence bands are as high at the zone-boundary point k = (0, 1, 0), to within 0.01 eV. Spin–orbit coupling, which is left out, may narrow this gap. In our tests on 257 tellurides, pooled over methods from PBE and r²SCAN to hybrids and G₀W₀, it took 0.2 eV off the gap in the median, and up to 0.6. Here k is in the reciprocal axes of the conventional cell."]}, "run_times": {"this_calculation": ["VASP, rVV10 single point, 2 runs (20 atoms): 1.9 min (15 k-points, spin-polarised, light settings) and 5.1 min (48 k-points) on 32 vCPUs.", "The learned potential PET-OMat, finite-difference Hessian to precondition DFT's relaxation (20 atoms): 8 s on 4 vCPUs (AMD EPYC).", "VASP, rVV10 relaxation (20 atoms, 15 k-points, 4 steps): 10 min on 32 vCPUs (Intel Xeon).", "VASP, rVV10 single point with band energies (20 atoms, 15 k-points, bands at 46 k-points): 12 min on 32 vCPUs (Intel Xeon).", "Together these used 16 vCPU-hours."]}}